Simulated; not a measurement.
{"formula": "Y3Au4Ge2", "space_group": "C2/m", "property": "Bader charges", "method": {"name": "r²SCAN, with Bader's analysis of the density", "program": "our DFT code", "known_error": "In our tests on over 100 crystals, our DFT code's and VASP's mean charges of an element differed by 0.01 e in the median, and by about 0.3 e at most, in perchlorates, where our DFT code's match a calculation with all the electrons."}, "notes": ["Sites are numbered by element in the order of the structure's list, and are given only where an element's atoms differ by 0.05 e or more.", "A Bader charge is not an oxidation state: in a salt it's usually smaller, and in an alloy it also counts how the atoms share the space.", "Our own script averages the atoms' charges, and gives any maximum of the density on a bond between two like atoms of a non-metal or metalloid to those atoms.", "Electrons between the atoms, as in an electride, count as an atom's unless the density has a maximum there.", "The values leave out spin–orbit coupling."], "structure": {"cell": {"a": 10.704, "b": 4.454, "c": 8.695, "beta": 112.85}, "sites": [["Y", "2a", 0, 0, 0], ["Y", "4i", 0.3384, 0, 0.3283], ["Au", "4i", 0.0667, 0, 0.3933], ["Au", "4i", 0.2871, 0, 0.9399], ["Ge", "4i", 0.3905, 0, 0.7216]], "relaxed_in": "r²SCAN", "starting_structure": "a calculated one from the Alexandria database"}, "values": {"mean_charges_e": {"Y": 1.82, "Au": -1.11, "Ge": -0.52}, "charges_of_unlike_sites_e": {"Au1": -1.14, "Au2": -1.08}, "mean_basin_volumes_Å3": {"Y": 15.3, "Au": 25.6, "Ge": 21.3}}, "ground_state": {"method": "r²SCAN", "program": "our DFT code", "energy_above_hull_meV_per_atom": 39, "magnetic_order": "none"}, "run_times": {"this_property": ["Our DFT code, r²SCAN single point with Bader charges (9 atoms, 480 k-points): 12 s on 16 vCPUs (AMD EPYC)."]}}